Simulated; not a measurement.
{"formula": "RbCrP2Se7", "space_group": "C2", "property": "relaxed structure and formation energy", "method": {"name": "r²SCAN+rVV10", "program": "dft"}, "notes": ["A learned potential took the relaxation's first steps, and DFT finished it. No distortion of lower symmetry was looked for, except any that an order of spins or orbitals brings, so the crystal may be unstable against one.", "The hull is built from a list of measured and predicted phases of these elements, in the same method. Most of those were relaxed by a learned potential and then loosely by DFT, which in a few left the potential's cell as it was.", "In our tests the cohesive energies of 22 transition metals missed by 0.4 eV per atom on average, and a compound carries its elements' errors in proportion.", "A label such as Se1 counts that element's sites, in the structure's order.", "Our list of phases has no other structure of this formula, so none was compared.", "Its gap is called direct or indirect in the zone of the magnetic cell, which is twice as large as the crystal's primitive cell and folds its bands.", "Without a U, the gap in r²SCAN+rVV10 of a compound with moments on an open d shell can be several times too narrow.", "r²SCAN+rVV10 can choose the wrong magnetic order, or give one to a crystal that really has none."], "structure": {"cell": {"a": 9.077, "b": 10.104, "c": 6.674, "beta": 97.85}, "sites": [["Rb", "2a", 0, 0, 0], ["Cr", "2b", 0, 0.5875, 0.5], ["P", "4c", 0.2021, 0.2398, 0.5774], ["Se", "2b", 0, 0.1027, 0.5], ["Se", "4c", 0.1453, 0.4181, 0.7333], ["Se", "4c", 0.1558, 0.6111, 0.2146], ["Se", "4c", 0.1786, 0.7582, 0.6843]], "relaxed_in": "r²SCAN+rVV10", "before_relaxation": {"source": "a calculated one from the Open Quantum Materials Database", "space_group": "C2", "cell": {"a": 9.213, "b": 10.254, "c": 6.972, "beta": 97.6}, "sites": [["Rb", "2a", 0, 0, 0], ["Cr", "2b", 0, 0.5884, 0.5], ["P", "4c", 0.2023, 0.2412, 0.5746], ["Se", "2b", 0, 0.1049, 0.5], ["Se", "4c", 0.1471, 0.4221, 0.7206], ["Se", "4c", 0.1549, 0.6131, 0.2267], ["Se", "4c", 0.174, 0.7557, 0.6758]]}}, "values": {"formation_energy_eV_per_atom": -0.527, "energy_above_hull_meV_per_atom": 0, "cohesive_energy_eV_per_atom": 3.31, "band_gap_eV": 1.69, "gap_is_direct": true, "least_direct_gap_eV": 1.69, "density_g_per_cm3": 4.12, "volume_Å3_per_atom": 27.56, "magnetic_order": "antiferromagnetic", "kind_of_order_is_decided_in_this_method": true, "net_moment_μB_per_formula_unit": 0.0, "dimensions_of_bonding": 3, "is_polar": true, "nearest_neighbours_Å": {"P–Se": 2.18, "Cr–Se": 2.53, "Rb–Se": 3.49}, "neighbours": {"Rb": "12 Se (8 at 3.49 to 3.78 and 4 at 4.25 to 4.35 Å) [2 more Se at 4.84 Å]", "Cr": "6 Se (2 at 2.53 and 4 at 2.56 Å) [CrSe₆ octahedron, angles 84 to 103°]", "P": "4 Se (2 at 2.18, 1 at 2.19 and 1 at 2.30 Å)", "Se1": "2 P at 2.30 Å (106° apart) and 2 Rb at 3.49 Å", "Se2 and Se3": "1 P at 2.18 to 2.19 Å, 1 Cr at 2.53 to 2.56 Å (P–Se–Cr 85 to 114°) and 1 Rb at 3.56 to 3.78 Å", "Se4": "1 P at 2.18 Å, 1 Cr at 2.56 Å (P–Se–Cr 85°) and 2 Rb at 3.74 and 4.25 Å"}, "shortest_distances_of_other_pairs_Å": {"Rb–P": 4.31}, "lowest_mixture_of_other_formulas": [{"formula": "CrPSe4", "space_group": "C2/m", "share_of_atoms": 0.545, "formation_energy_eV_per_atom": -0.424, "structure_is_by_analogy": true}, {"formula": "RbPSe3", "space_group": "P3_121", "share_of_atoms": 0.455, "formation_energy_eV_per_atom": -0.645, "structure_is_from": "the Materials Project"}], "energy_above_that_mixture_meV_per_atom": -3}, "notes_on_the_results": {"notes": ["Through its 6 Se, Cr shares edges with 2 P, and corners with 2 P. Through its 4 Se, P shares an edge with 1 Cr, and corners with 1 Cr and 1 P (P–Se–P 106°). That count leaves out Rb.", "The formation energy is relative to bcc Rb, antiferromagnetic bcc Cr, black P (measured enthalpies usually start from red P or else from white P, which lies higher) and trigonal Se."], "on_the_method": {"known_error": "On compounds with a large volume per atom in our tests, it missed measured formation enthalpies by 0.06 eV per atom and volumes by 1.7% on average. Its competing phases and elements may have used any of our builds. Put on one zero, their energies agreed within 0.13 meV per atom in nine of ten, but about one magnetic run in fifty ended in another state."}}, "run_times": {"relaxation_and_ground_state": ["The learned potential PET-OMat, first guess at the structure, which DFT may not use (11 atoms): 7 s on 4 vCPUs (Intel Xeon).", "r²SCAN+rVV10 single point, 6 runs (11 atoms): from 9 s (24 k-points, light settings) to 20 s (36 k-points, spin-polarised) on 4 vCPUs, summing to 89 s.", "r²SCAN+rVV10 single point, 7 runs (spin-polarised): from 5 s (22 atoms, 12 k-points, light settings) to 29 s (22 atoms, 64 k-points) on 16 vCPUs, summing to 78 s.", "r²SCAN+rVV10 relaxation (11 atoms, 36 k-points, spin-polarised, 8 steps): 19 s on 16 vCPUs (AMD EPYC).", "r²SCAN+rVV10 single point with band energies, 2 runs (22 atoms, 64 k-points, spin-polarised): 87 s (bands at 68 k-points) and 1.9 min (bands at 35 k-points) on 16 vCPUs (Intel Xeon).", "Together these used 85 vCPU-minutes."]}}